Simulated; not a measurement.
{"formula": "AgIrBr2F4", "space_group": "P-1", "property": "band gap", "method": {"name": "HSE06, without phonons or spin–orbit coupling", "program": "dft", "known_error": "In our tests HSE06 left no gap in two magnets that are measured to have one of about 1 eV or more."}, "notes": ["The calculation keeps the crystal's symmetry, so it could miss a gap that needs orbitals or charges to order, or atoms to pair.", "Spin–orbit coupling, which is left out, can open a gap in a partly filled 4d or 5d shell.", "An atomic sphere holds only a third to three quarters of a 4d or 5d ion's spin.", "The remaining notes are on the crystal's structure and ground state.", "The crystal's structure is within 0.1 Å of space group C2/m.", "Without a U, r²SCAN can turn an insulating oxide or halide with moments into a metal.", "The magnetic orders were compared without spin–orbit coupling, which is strong on Ir, and can change which is lowest.", "r²SCAN can give a metal moments that are too large, or that the real one lacks, and can choose the wrong order."], "values": {"band_gap_eV": 0.0, "sizes_of_the_largest_moments_within_atomic_spheres_μB": {"Ir": 0.71, "Br": 0.13}}, "structure": {"cell": {"a": 5.142, "b": 6.071, "c": 5.871, "alpha": 90.78, "beta": 112.78, "gamma": 117.63}, "sites": [["Ag", "1a", 0, 0, 0], ["Ir", "1g", 0, 0.5, 0.5], ["Br", "2i", 0.2687, 0.7454, 0.2529], ["F", "2i", -0.0091, 0.7874, 0.627], ["F", "2i", 0.4204, 0.6256, 0.7832]], "relaxed_in": "r²SCAN", "starting_structure": "a calculated one, made by putting other elements into a structure from the Materials Project or the Crystallography Open Database and relaxing it with the learned potential PET-OMat"}, "ground_state": {"method": "r²SCAN", "program": "dft", "energy_above_hull_meV_per_atom": 7, "band_gap_eV": 0.0, "band_gap_with_spin_orbit_eV": 0.0, "magnetic_order": "antiferromagnetic"}, "run_times": {"this_property": ["HSE06 single point with band energies, 2 runs (16 atoms, 60 k-points, bands at 15 k-points, spin-polarised): 75 s to 2.5 min each on 32 vCPUs (Intel Xeon).", "PBEsol+U single point, 4 runs (16 atoms, 12 k-points, spin-polarised): 12 to 19 s each on 4 vCPUs (Intel Xeon), summing to 59 s.", "PBEsol+U search for the lowest filling of the orbitals (16 atoms, 12 k-points, spin-polarised, light settings): 34 s on 4 vCPUs (Intel Xeon).", "Together these used 2.1 vCPU-hours."]}}